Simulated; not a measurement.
{"formula": "FeSnRuO6", "space_group": "P4_2nm", "property": "surface energy and work function", "of": {"face": "(1 1 0)", "termination": "3 O, with Fe2Sn2Ru2O6 at 1.28 Å beneath it as cut"}, "method": {"name": "r²SCAN on a slab", "program": "dft", "known_error": "In our r²SCAN tests on four faces of Fe and Ni, work functions were 0.25 to 1.0 eV too low, and Fe's mean surface energy matched measurement; other magnets' are untested."}, "notes": ["The slab was started in the crystal's magnetic order, and no other was tried at the face.", "The surface stress is rough: in our test on one face of a metal, it went from 0.8 to 1.9 N/m with the mesh and the thickness.", "The moments are sizes, for each element's outermost atoms, however deep those lie. Each is within a sphere whose radius is about 0.4 of its atom's shortest bond, so a change in that bond at the face changes the value by that alone.", "The cut breaks 3.3 Fe–O (1.99 Å), 3.3 Ru–O (1.94 Å) and 3.3 Sn–O (2.04 Å) bonds per nm², for the two new faces together.", "The slab's atoms weren't shaken in DFT, so any distortion that orders the orbitals at the face may have been missed. In our tests with a U on six faces whose ions have a choice of orbitals, shaking lowered two surface energies, by 12 and 23%.", "The slab is bare and stoichiometric. A learned potential (PET-OMat) chose its cut and starting positions, from which r²SCAN relaxed it. A reconstruction may have been missed, and no other thickness was tried.", "The values leave out spin–orbit coupling.", "The remaining notes are on the crystal's structure and ground state.", "Without a U, r²SCAN can turn an insulating oxide or halide with moments into a metal.", "The magnetic orders were compared without spin–orbit coupling, which is strong on Ru, and can change which is lowest.", "r²SCAN can give a metal moments that are too large, or that the real one lacks, and can choose the wrong order."], "caution": "Some of these results are doubtful; see the notes after them.", "values": {"surface_energy_J_per_m2": 0.93, "work_function_eV": 6.52, "tensile_surface_stress_averaged_over_directions_N_per_m": 2.0, "outer_atoms_move_out_from_slab_middle_A": {"O": {"least": -0.11, "greatest": 0.07}}, "moment_within_spheres_of_topmost_atoms_μB": {"Fe": {"least": 2.87, "greatest": 3.73}, "Ru": 1.17}, "their_moment_within_spheres_in_the_crystal_μB": {"Fe": 3.8, "Ru": 1.47}}, "structure": {"cell": {"a": 4.624, "c": 9.269}, "sites": [["Fe", "2a", 0, 0, 0], ["Sn", "2a", 0, 0, 0.3305], ["Ru", "2a", 0, 0, 0.6644], ["O", "4c", 0.1877, 0.1877, 0.8287], ["O", "4c", 0.1955, 0.1955, 0.5055], ["O", "4c", 0.2027, 0.2027, 0.1617]], "relaxed_in": "r²SCAN", "starting_structure": "a calculated one from the Alexandria database", "slab": {"atoms": 72, "thickness_A": 13.1, "surface_cell": {"a": 6.54, "b": 9.27, "gamma": 90.0}}}, "ground_state": {"method": "r²SCAN", "program": "dft", "energy_above_hull_meV_per_atom": 42, "magnetic_order": "ferrimagnetic"}, "notes_on_the_results": {"notes": ["In r²SCAN+U (U = 2.5 eV on Fe) the crystal is a metal. Here it's relaxed and cut without the U, which our slabs keep only for closed shells, or for magnets with a clear gap. The slab's d or f electrons may still have settled in other orbitals than the crystal's, which isn't checked directly.", "Another cut of this face gives 1.06 J/m²."]}, "run_times": {"this_property": ["The learned potential PET-OMat, first guess at the structure, which DFT may not use (18 atoms): 14 s on 4 vCPUs (AMD EPYC).", "The learned potential PET-OMat, screening and relaxations of candidate slabs, 4 runs: from 1.8 min (at most 96 atoms, 1 face) to 4.7 min (at most 96 atoms, 11 faces) on 16 vCPUs (AMD EPYC), summing to 12 min.", "r²SCAN relaxation in a fixed cell, 6 runs (spin-polarised, cell with vacuum): from 87 s (36 atoms, 64 k-points, 6 steps) to 6.2 min (72 atoms, 32 k-points, 10 steps) on 16 vCPUs (AMD EPYC), summing to 22 min.", "r²SCAN single point, 10 runs (spin-polarised): from 38 s (18 atoms, 1,008 k-points) to 6.8 min (72 atoms, 72 k-points, cell with vacuum) on 16 vCPUs (AMD EPYC), summing to 32 min.", "Together these used 18 vCPU-hours.", "These runs were for 6 cuts of its faces together."]}}